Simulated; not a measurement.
{"formula": "Pt9CuSn2", "space_group": "P4/mmm", "property": "optical response and colour of a metal", "method": {"name": "r²SCAN", "program": "dft", "known_error": "In our tests on 21 metals, its reflectance near 633 nm missed the measured one by 4 percentage points in the median, but by 19 to 28 in copper, TiN and AuAl₂, and in an earlier test by 38 in VN."}, "notes": ["The spectrum is that of independent particles, without local fields or spin–orbit coupling. The free electrons' damping isn't calculated, but taken as 0.1 eV. The transitions between bands are smeared by 0.1 eV, and their lifetimes, which would smooth peaks and dips, are left out.", "A reflectance is a flat surface's at normal incidence, and the colour is that of its mirror reflection in daylight. They and ε are means over polarisations. The film is free-standing and has that mean ε, and the sunlight is AM1.5G. The sphere is far smaller than the wavelength, and a value for a range is a mean over photon energy.", "The lowest plasmon is taken as the first energy at which ε₁ rises through zero with an ε₂ under 2, or under 5 if that zero is sharp. The strongest peak of energy loss can lie far higher. Over 8 eV ε₁ often grazes zero, so the plasmon can be many eV wide, and another zero could have counted. Its energy hasn't been tested against measurement."], "structure": {"cell": {"a": 3.972, "c": 11.927}, "sites": [["Pt", "1a", 0, 0, 0], ["Pt", "2e", 0, 0.5, 0.5], ["Pt", "2g", 0, 0, 0.3306], ["Pt", "4i", 0, 0.5, 0.1571], ["Cu", "1c", 0.5, 0.5, 0], ["Sn", "2h", 0.5, 0.5, 0.3244]], "relaxed_in": "r²SCAN", "starting_structure": "a calculated one from the Alexandria database"}, "values": {"unscreened_plasma_energy_of_free_electrons_eV": 3.72, "least_unscreened_plasma_energy_over_polarisations_eV": 2.78, "polarisation_of_plasmon_and_onset": "across c", "lowest_plasmon_eV": 23.0, "interband_onset_eV": null, "reflectance_percent": {"450 nm": 58, "550 nm": 65, "633 nm": 66, "650 nm": 66}, "permittivity_at_633_nm": {"ε1": -6.5, "ε2": 38}, "interband_ε2": {"0.5 eV": 59, "0.75 eV": 38, "1 eV": 29, "1.25 eV": 30, "1.5 eV": 42, "2 eV": 36, "3 eV": 18, "5 eV": 6.5}, "plasmonic_quality_−ε1/ε2_at_633_nm": 0.17, "colour_CIELAB": {"L*": 84, "a*": 0, "b*": 6, "C*": 6}, "sunlight_absorbed_by_an_opaque_piece_percent": 38, "daylight_through_a_10_nm_film_percent": 14, "width_of_hyperbolic_range_eV": 0.0, "absorption_of_a_small_sphere_in_water_um2_per_um3": {"400 to 700 nm": 12, "700 to 1350 nm": 3.2}, "mean_interband_ε2_from_800_to_2500_nm": 37}, "ground_state": {"method": "r²SCAN", "program": "dft", "energy_above_hull_meV_per_atom": 24, "magnetic_order": "none"}, "notes_on_the_results": {"notes": ["The free electrons' plasma energy is 3.72 eV (4.1 across c and 2.8 along c). The plasmon is given for light polarised across c, where the crystal conducts best. That polarisation's ε₁ first rises through zero at 0.96 eV, but with an ε₂ of 31 that is too damped to count as a plasmon. The lowest zero that is sharp, or has little loss, is the plasmon at 23.00 eV.", "Up to 8 eV, the mean ε₂ of the transitions between bands has a local peak of 47 at 1.7 eV. For light polarised across c, the ε₂ of the transitions between bands is already over 1 at 0.3 eV, the lowest energy that is looked at, so no onset is given. A clear window, in which it stays under 1 just above the plasmon, is looked for only where the plasmon lies under 5 eV.", "At 633 nm, depending on the polarisation, it reflects 64% across c and 69% along c, a contrast of 5 points.", "The absorption of a small sphere of it in water has no strong, clear peak between 0.5 and 5 eV, but rises to 73 μm² per μm³ by 5 eV. The sphere's plasmon needs ε₁ near −3.5 and a small ε₂.", "From 5.57 eV to 5.85 eV, ε₁ is negative for one polarisation and positive for another, and that is the widest of several such stretches. But to count as hyperbolic it has to be larger in size than ε₂ in both, and no such range is 0.05 eV wide. Within that stretch it comes nearest at 5.68 eV, where ε is 0.41 + 5.9i across c and −0.22 + 6.3i along c."]}, "run_times": {"this_property": ["r²SCAN single point with independent-particle optics (12 atoms, 324 k-points, 162-point k-mesh for the optics, 208 bands, k·p interpolation between the k-points): 3.0 min on 4 vCPUs (Intel Xeon)."]}}